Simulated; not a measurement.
{"formula": "Li3PaPu2S6", "space_group": "C2/m", "property": "magnetic ground state among collinear orders", "method": {"name": "r²SCAN", "program": "dft", "known_error": "On compounds of Ce, Yb and the actinides in our tests, it told rightly whether a magnet has a net moment or is an antiferromagnet in 29 of 41, and gave moments to 30 of 43 that have no magnetic order."}, "notes": ["The moments are spins alone, and a site's is that within a sphere whose radius is about 0.4 of its atom's shortest bond.", "A label such as S1 counts that element's sites, in the structure's order.", "The values with spin–orbit coupling rest on a further run, with no atom moved and the spins started along c. All the others leave it out. A small change in an actinide's spin doesn't show that the coupling matters little.", "The polarisation is averaged over about 0.1 eV.", "Few compounds of Pa have been made, so a missing competing phase is likelier than usual.", "A partly filled 5f shell has several states in r²SCAN, and a calculation can end in one that is up to 0.1 eV per atom above the lowest, with another gap and another ranking of the magnetic orders.", "The moments on protactinium and plutonium are the spins alone, without the orbital moment, which opposes the spin and is usually as large or larger. The real moments on protactinium and plutonium, and their order, may be quite different, or they may vanish. With five 5f electrons plutonium's real moment is about 1 μB at most, and with six it is zero, so a larger spin here doesn't mean a larger real moment.", "r²SCAN can give a metal moments that are too large, or that the real one lacks, and can choose the wrong order."], "caution": "Some of these results are doubtful; see the notes after them.", "structure": {"cell": {"a": 6.918, "b": 12.082, "c": 6.594, "beta": 110.43}, "sites": [["Li", "2a", 0, 0, 0], ["Li", "4g", 0, 0.3379, 0], ["Pa", "2d", 0, 0.5, 0.5], ["Pu", "4h", 0, 0.1672, 0.5], ["S", "4i", 0.2566, 0, 0.7509], ["S", "8j", 0.2454, 0.3384, 0.7552]], "relaxed_in": "r²SCAN", "starting_structure": "a calculated one from the Alexandria database"}, "values": {"magnetic_order": "ferromagnetic", "kind_of_order_is_decided_in_this_method": false, "net_moment_μB_per_formula_unit": 12.0, "magnetisation_T": 0.54, "site_moments_μB": {"Pa": 0.98, "Pu": 4.96, "S1": -0.05, "S2": -0.04}, "spin_polarisation_at_fermi_level_percent": 100, "whole_band_gap_of_the_insulating_spin_eV": 3.22, "with_spin_orbit": {"sizes_of_spin_moments_μB": {"Pa": 0.89, "Pu": 4.75}, "net_spin_moment_μB_per_formula_unit": 11.61}, "without_it_on_the_same_k_points": {"sizes_of_spin_moments_μB": {"Pa": 0.98, "Pu": 4.96}, "net_spin_moment_μB_per_formula_unit": 12.0}, "list_of_orders": [{"order": "parallel spins", "energy_meV_per_magnetic_atom": 0}, {"order": "spins opposed in none of the Pu–Pu pairs at 4.00 Å, none of the Pa–Pu pairs at 4.01 Å and all of the Pa–Pa pairs at 6.59 Å", "energy_meV_per_magnetic_atom": 3.1}, {"order": "spins opposed in half of the Pu–Pu pairs at 4.00 Å, 1/3 of the Pa–Pu pairs at 4.01 Å and half of the Pa–Pa pairs at 6.59 Å", "energy_meV_per_magnetic_atom": 26}, {"order": "spins opposed in all of the Pu–Pu pairs at 4.00 Å, 1/3 of the Pa–Pu pairs at 4.01 Å and all of the Pa–Pa pairs at 6.59 Å", "energy_meV_per_magnetic_atom": 38}]}, "ground_state": {"method": "r²SCAN", "program": "dft", "energy_above_hull_meV_per_atom": 31}, "notes_on_the_results": {"notes": ["By their coarse meshes of k-points, the list's energies can be several meV off.", "The magnetic order is undecided, since the lowest states are too close to rank with confidence. One of them has opposed spins and no net moment, and the values are for another.", "This is the lowest state found from 20 collinear starts. The list's distances and energies, per Pa or Pu atom, are from rougher runs with fewer k-points, on the structure relaxed from parallel spins. With the full k-points, and relaxed only where that promised a gain, the best other state lies 3.4 meV per Pa or Pu atom higher. The list leaves out further states, from +27 up.", "It is a half-metal, with its gap in the minority spin. r²SCAN puts the filled 5f levels of protactinium and plutonium too high and the empty ones too low, which can close a gap, and then makes its magnetic order and spin polarisation unreliable."]}}